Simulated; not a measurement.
{"formula": "CsK5Ru2O9", "space_group": "Pnma", "property": "altermagnetism and spin splitting", "method": {"name": "r²SCAN", "program": "dft", "known_error": "Its classing of a given order agreed with a second analysis for all 137 antiferromagnets in our tests, so it is as sure as the calculated order and structure."}, "notes": ["These values belong to the calculated collinear order, which may well not be the real one, and another order would have others.", "The remaining notes are on the crystal's structure and ground state.", "r²SCAN can choose the wrong magnetic order, or give one to a crystal that really has none."], "caution": "Some of these results are doubtful; see the notes after them.", "structure": {"cell": {"a": 17.025, "b": 8.223, "c": 9.077}, "sites": [["Cs", "4c", 0.2277, 0.25, 0.2436], ["K", "4c", 0.4784, 0.25, 0.7469], ["K", "8d", 0.0998, 0.0036, 0.5343], ["K", "8d", 0.1026, 0.5128, 0.9785], ["Ru", "4c", 0.0069, 0.25, 0.2517], ["Ru", "4c", 0.2457, 0.25, 0.8002], ["O", "4c", 0.0026, 0.25, 0.4657], ["O", "4c", 0.0102, 0.25, 0.038], ["O", "4c", 0.1469, 0.25, 0.736], ["O", "4c", 0.3144, 0.25, 0.6558], ["O", "4c", 0.4002, 0.25, 0.2538], ["O", "8d", 0.0596, 0.0599, 0.2551], ["O", "8d", 0.2439, 0.5777, 0.4176]], "relaxed_in": "r²SCAN", "starting_structure": "a calculated one from the Materials Project"}, "values": {"is_altermagnet": false, "largest_spin_moment_within_a_sphere_μB": 0.88, "best_other_order_less_best_altermagnet_meV_per_magnetic_atom": -0.7}, "ground_state": {"method": "r²SCAN", "program": "dft", "energy_above_hull_meV_per_atom": 0, "magnetic_order": "antiferromagnetic", "kind_of_order_is_decided_in_this_method": false}, "notes_on_the_results": {"notes": ["In the calculated order, spins are opposed in all of the Ru1–Ru2 pairs at 5.77 Å and in none at 5.90 Å. An element's sites are numbered as they come in the structure. The real crystal's pattern can be another.", "It isn't an altermagnet, since an inversion takes one spin's atoms to the other's, which makes the two spins' bands the same at every k-point. Of the orders that were searched, the best altermagnet lies within 1 meV per Ru of it, which is too close to rank. That compares the best order of each sort on the structure and k-points of the search's rougher runs, and so leaves out what each gains by relaxing.", "The remaining notes are on the crystal's structure and ground state.", "The magnetic order is undecided, since the lowest states are too close to rank with confidence.", "Without a U, the gap in r²SCAN of a compound with moments on an open d shell can be several times too narrow.", "The ground state leaves out spin–orbit coupling, which is strong on Ru, and can change or remove the moments, and with them the order and any gap."]}}